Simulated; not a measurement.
{"formula": "Pd8Al2B", "space_group": "C2/m", "property": "optical response and colour of a metal", "method": {"name": "r²SCAN", "program": "dft", "known_error": "In our tests on 21 metals, its reflectance near 633 nm missed the measured one by 4 percentage points in the median, but by 19 to 28 in copper, TiN and AuAl₂, and in an earlier test by 38 in VN."}, "notes": ["The spectrum is that of independent particles, without local fields or spin–orbit coupling. The free electrons' damping isn't calculated, but taken as 0.1 eV. The transitions between bands are smeared by 0.1 eV, and their lifetimes, which would smooth peaks and dips, are left out.", "A reflectance is a flat surface's at normal incidence, and the colour is that of its mirror reflection in daylight. They and ε are means over polarisations. The film is free-standing and has that mean ε, and the sunlight is AM1.5G. The sphere is far smaller than the wavelength, and a value for a range is a mean over photon energy.", "The lowest plasmon is taken as the first energy at which ε₁ rises through zero with an ε₂ under 2, or under 5 if that zero is sharp."], "structure": {"cell": {"a": 14.216, "b": 4.308, "c": 5.421, "beta": 111.31}, "sites": [["Pd", "4i", 0.0969, 0, 0.3995], ["Pd", "4i", 0.1421, 0, 0.9397], ["Pd", "4i", 0.2946, 0, 0.7203], ["Pd", "4i", 0.4837, 0, 0.2296], ["Al", "4i", 0.3212, 0, 0.2934], ["B", "2a", 0, 0, 0]], "relaxed_in": "r²SCAN", "starting_structure": "a calculated one from the Alexandria database"}, "values": {"unscreened_plasma_energy_of_free_electrons_eV": 4.62, "least_unscreened_plasma_energy_over_polarisations_eV": 4.41, "polarisation_of_plasmon_and_onset": "none, as they are those of the mean ε", "lowest_plasmon_eV": null, "interband_onset_eV": null, "reflectance_percent": {"450 nm": 55, "550 nm": 58, "633 nm": 59, "650 nm": 59}, "permittivity_at_633_nm": {"ε1": -5.2, "ε2": 18}, "interband_ε2": {"0.5 eV": 100, "0.75 eV": 49, "1 eV": 29, "1.25 eV": 24, "1.5 eV": 21, "2 eV": 18, "3 eV": 9.8, "5 eV": 6.1}, "plasmonic_quality_−ε1/ε2_at_633_nm": 0.28, "colour_CIELAB": {"L*": 81, "a*": -1, "b*": 3, "C*": 3}, "sunlight_absorbed_by_an_opaque_piece_percent": 36, "daylight_through_a_10_nm_film_percent": 26, "width_of_hyperbolic_range_eV": 0.0, "absorption_of_a_small_sphere_in_water_um2_per_um3": {"400 to 700 nm": 20, "700 to 1350 nm": 5.5}, "mean_interband_ε2_from_800_to_2500_nm": 39}, "ground_state": {"method": "r²SCAN", "program": "dft", "energy_above_hull_meV_per_atom": 86, "magnetic_order": "none"}, "notes_on_the_results": {"notes": ["The free electrons' plasma energy is 4.62 eV (4.8 perpendicular to the bc plane, 4.6 along b and 4.4 along c). The mean ε₁ first rises through zero at 6.07 eV, but with an ε₂ of 4.5 that is too damped to count as a plasmon. With such a loss a zero counts only if its width is under a fifth of its energy, and this one's width is more than that energy. The mean ε has no plasmon up to 24 eV.", "The mean ε₂ of the transitions between bands is already over 1 at 0.3 eV, the lowest energy that is looked at, so no onset is given.", "At 633 nm, depending on the polarisation, the reflectance runs from 57 to 61%, a contrast of 4 points.", "The absorption of a small sphere of it in water has no strong, clear peak between 0.5 and 5 eV, but rises to 72 μm² per μm³ by 5 eV. The sphere's plasmon needs ε₁ near −3.5 and a small ε₂.", "From 5.51 eV to 6.40 eV, ε₁ is negative for one polarisation and positive for another. But to count as hyperbolic it has to be larger in size than ε₂ in both, and no such range is 0.05 eV wide. Within that stretch it comes nearest at 5.84 eV, where ε is −0.55 + 4.8i at 14° from a and 0.53 + 4.8i along b."]}, "run_times": {"this_property": ["r²SCAN single point with independent-particle optics (11 atoms, 384 k-points, 167 bands, k·p interpolation between the k-points): 75 s on 16 vCPUs (Intel Xeon)."]}}